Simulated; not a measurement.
{"property": "adsorption energy", "adsorbate": "GaMe3", "adsorbate_name": "trimethylgallium", "adsorbate_formula": "C3H9Ga", "surface": "bare NiSi(010), in the setting Pnma, whose b is the shortest axis", "series": ["Adsorption of compounds of Ga on bare NiSi(010), in the setting Pnma, whose b is the shortest axis, changing the ligands", "Adsorption of the compounds MMe3 on bare NiSi(010), in the setting Pnma, whose b is the shortest axis, changing the central atom M", "Adsorption of GaMe3 on bare silicides and aluminides, changing the compound"], "definition": "The energy of the slab with one adsorbate, less those of the relaxed clean slab and the free adsorbate, so that a negative one means binding. It has no zero-point, thermal or spin–orbit term.", "method": "Plane-wave PAW DFT, with a dipole correction and Gaussian smearing of 0.2 eV, extrapolated to none. r²SCAN+rVV10 relaxed the slabs at a cutoff of 570 eV with a shifted 2×2 mesh, and their energies are single points with a shifted 3×3 mesh. rev-vdW-DF2 and vdW-DF2 each relaxed the lowest structure and its references again, with no search of its own (so a looser form may be lower in it) and with the slab scaled to its own lattice, at 510 eV (570 for vdW-DF2). The free adsorbate is in a box, at Γ with 0.01 eV of smearing, relaxed from a conformer that the learned potential OrbMol chose. The DFT code's cutoffs are the middle of a smooth edge, and its single points have its search for lower electronic states. The slab's runs have no spin.", "slab": "The slab was cut from the bulk crystal, with 5 atomic layers. The lowest 2 are held at the bulk's places. Its cell has 40 Ni and 40 Si, and one adsorbate on one side, which is 0.89 per nm².", "search": "The learned potential PET-MAD with D3 and another learned potential proposed poses from 240 starts and 48 further moves. DFT took a few steps in 17 trials, and went on to relax 7. The search was for the whole molecule, and didn't look for its reactions, whose products may lie much lower. Starts were put in contact, so a barrier may lie between the gas and a structure here.", "known_errors": "This sort of face wasn't checked against measurements. On others r²SCAN+rVV10 mostly bound small adsorbates too strongly, with mean errors of 23% for atoms, radicals and CO on bare metals, 31% for other molecules there and 41% on bare conducting compounds. Against the RPA on its own structures, on Cu, Ru, Mo and TiN, r²SCAN+rVV10 bound molecules more strongly by 0.42 eV on average (44%, in 38 cases), and atoms and radicals by 0.45 eV (12%, in 17). rev-vdW-DF2 did so by 21% and 13%. In 70 random cases, two searches that were at least as thorough as this one differed by over 0.05 eV in five (by up to 1.2 eV, or about 50%), and in a sixth only one of them found a minimum with the molecule whole. So a lower structure is missed in a few per cent or more. In 25 cases, 1.3 to 2 times the area moved the energy by 0.02 eV on average (1%), and 0.19 at most. On ten metallic faces two more held layers moved CO's and O's energies by 0.06 eV on average (2%), and by 0.13 at most.", "notes": ["This five-layer slab takes a (1×2) distortion of up to 0.5 Å, which is calculated and not a measured one, and an adsorbate can change it.", "The energies here count from a higher, metastable form."], "doubts": ["Some of these results are doubtful; see the notes after them."], "adsorption_energy_eV": {"r²SCAN+rVV10": -1.14, "rev-vdW-DF2": -0.89, "vdW-DF2": null}, "why_null": {"vdW-DF2": "It didn't keep this form in that functional. It is split into C2H6Ga (bonded to the surface's Ni) and CH3 (bonded to the surface's Ni). Within the adsorbate 1 Ga–C bond opened."}, "agreement": "The 2 functionals agree on the sign. They span 0.25 eV, or 22% of r²SCAN+rVV10's value.", "lower_product_from_another_start": {"about": "So in r²SCAN+rVV10 the whole adsorbate is at best metastable. The barrier to this wasn't calculated and may be high, and other products may lie lower.", "binding": "It is split into CH3Ga (bonded to the surface's Ni and Si) and 2 × CH3 (bonded to the surface's Si). Within the adsorbate 2 Ga–C bonds opened. Within the slab 6 Ni–Si bonds opened and 1 Ni–Si and 1 Si–Si bonds formed.", "energy_from_the_same_zero_eV": {"r²SCAN+rVV10": -2.81, "rev-vdW-DF2": -2.54, "vdW-DF2": -2.16}}, "log10_of_the_desorption_rate_per_s": {"about": "Only an estimate, which takes the binding energy for the barrier. Its prefactor of 1e16 per second is assumed, and could be off by two or three powers of ten. Each 0.1 eV of error in the energy is about another, and r²SCAN+rVV10 mostly binds too strongly, so the true rate is probably higher, and may lie outside the range. A reaction may come first.", "150 °C": {"r²SCAN+rVV10": 2, "range_over_the_functionals": [2, 5]}, "300 °C": {"r²SCAN+rVV10": 6, "range_over_the_functionals": [6, 8]}}, "in_r²SCAN+rVV10": {"geometry": {"about": "A bond here is a distance within 0.4 Å of the sum of two covalent radii, or 0.3 Å with H.", "binding": "Its Ga is bonded to 2 Ni of the surface; 1 of its C is bonded to 1 Ni of the surface.", "bonds_to_the_surface": {"adsorbate Ga (which had bonds to 3 C) to surface Ni": {"ang": [2.5, 2.53], "bond_index_ICOBI": [0.24, 0.24]}, "adsorbate C (which had bonds to 1 Ga and 3 H) to surface Ni": {"ang": [2.1], "bond_index_ICOBI": [0.27]}}, "height_of_its_lowest_Ga_over_the_outermost_Ni_and_Si_ang": 2.16, "its_most_changed_bonds_free_and_adsorbed_ang": {"Ga–C": [[1.96, 2.217], [1.96, 1.984], [1.96, 1.981]], "C–H": [[1.09, 1.101], [1.093, 1.088], [1.094, 1.091], [1.092, 1.095]]}, "angles_free_and_adsorbed_deg": {"at its bonded Ga": [[119.9, 120.0, 120.1], [99.3, 107.2, 117.7]]}, "largest_move_in_the_slab_but_for_H_ang": {"Ni": 0.57}, "shortest_distance_to_its_periodic_images_ang": 5.21}, "parts_of_the_energy_eV": {"straining_the_slab": 0.38, "straining_the_adsorbate": 1.42, "between_its_periodic_images_without_the_slab": 0.0, "joining_the_two_in_those_shapes": -2.94}, "rVV10's_term_within_the_whole_eV": -0.47, "bader_charges_e": {"net_on_the_adsorbate's_atoms": -0.09, "at_its_closest_bonds_before_and_after": {"adsorbate Ga (which had bonds to 3 C)": [1.31, 1.12], "adsorbate C (which had bonds to 1 Ga and 3 H)": [-0.41, -0.42], "surface Ni": [-0.53, -0.24]}}, "dipole_of_the_free_adsorbate_debye": 0.0, "work_function_clean_and_covered_eV": [4.81, 4.52], "d_band_centre_of_the_clean_site_from_the_fermi_level_eV": {"Ni": -1.97}, "structure": {"about": "In Å, from the slab's nearest atom, with z along the outward normal.", "cell_ang": [[10.179, 0.0, 0.0], [0.0, 11.095, 0.0], [0.0, 0.0, 28.0]], "adsorbate": ["Ga -1.79 0.48 1.67", "C -2.83 -0.87 2.69", "H -2.73 -0.64 3.76", "H -2.46 -1.88 2.51", "H -3.88 -0.84 2.43", "C -1.91 2.37 2.26", "H -2.90 2.82 2.17", "H -1.19 3.01 1.75", "H -1.65 2.35 3.33", "C 0.35 0.11 2.07", "H 0.84 1.04 2.35", "H -0.19 -0.27 2.95", "H 1.12 -0.66 1.91"], "nearest_atoms_of_the_slab": ["Ni 0.00 0.00 0.00", "Ni -2.48 -0.45 -0.58", "Si -0.86 4.52 -0.49", "Ni 2.57 -0.44 -0.60", "Si -3.36 1.69 -0.62", "Si 1.52 1.63 -0.61", "Si -3.31 -2.97 -0.50", "Ni -5.10 0.31 -0.48", "Si 1.85 -2.96 -0.47", "Si -0.81 -2.12 -0.51", "Si -1.23 1.08 -1.75", "Si -5.81 -1.92 -0.48", "Ni -2.43 3.39 -1.85", "Ni 0.11 2.91 -1.89"]}}, "as_the_other_functionals_relaxed_it": {"rev-vdW-DF2": {"lattice_longer_by_percent": 0.9, "binding": "Its Ga is bonded to 2 Ni of the surface; 1 of its C is bonded to 1 Ni of the surface. Within the slab 1 Ni–Si bond formed.", "bond_from_its_Ga_to_Ni_ang": 2.52, "clean_slab's_largest_move_from_r²SCAN+rVV10's_scaled_one_ang": 0.5}}, "orbital_levels_from_the_vacuum_eV": {"about": "An empty level within 1.2 eV of the vacuum is left out.", "r²SCAN+rVV10": {"free_adsorbate": {"highest_filled": -6.41}}}, "notes_on_the_results": {"doubts": ["In rev-vdW-DF2 an atom of the slab far from the adsorbate moved by 0.3 Å, so that value may depend on the size of the cell, and compare two forms of the slab."]}, "runs_below": "They are those on the slab with its adsorbate, and any that ran out of memory. The references' had like inputs, and are left out with their warnings. The first steps were stopped after six on purpose, which the DFT code can call a failure.", "run_times": ["relaxations with a learned potential, and not DFT (93 atoms): 49 s on one shared H100.", "search for poses with the learned potential PET-MAD-S 1.6.0 and D3 (93 atoms): 638 s on 16 vCPUs (Intel Xeon).", "r²SCAN+rVV10 first steps from several poses in the DFT code, 5 runs (93 atoms): 418 to 1,420 s each on 8 vCPUs (AMD EPYC, Intel Xeon).", "r²SCAN+rVV10 relaxation, 7 runs (93 atoms): 176 to 947 s each on 8 vCPUs (AMD EPYC, Intel Xeon).", "run in the DFT code that needed more memory: 383 s on 8 vCPUs (AMD EPYC).", "r²SCAN+rVV10 single point (93 atoms): 526 s on 16 vCPUs (Intel Xeon).", "r²SCAN+rVV10 single point (93 atoms): 327 s on 8 vCPUs (AMD EPYC).", "rev-vdW-DF2 relaxation, 2 runs (93 atoms): 220 to 406 s each on 8 vCPUs (AMD EPYC, Intel Xeon).", "rev-vdW-DF2 single point, 2 runs (93 atoms): 93 to 123 s each on 8 vCPUs (AMD EPYC, Intel Xeon).", "vdW-DF2 relaxation, 2 runs (93 atoms): 365 to 816 s each on 8 vCPUs (AMD EPYC, Intel Xeon).", "vdW-DF2 single point, 2 runs (93 atoms): 96 to 106 s each on 8 vCPUs (AMD EPYC)."]}